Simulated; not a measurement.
{"formula": "La2Ti2O5S2", "space_group": "I4/mmm", "property": "phonon spectrum", "method": {"name": "harmonic phonons by finite displacements in r²SCAN", "program": "Our DFT code for the forces and phonopy 4.13 for the interpolation, with our own scripts for the force constants and sums", "known_error": "In our tests of r²SCAN, 11 of 136 crystals with a measured structure had an imaginary mode, and in 7 crystals whose lowest mode was at 20i to 73i cm⁻¹, VASP's lay within 9 cm⁻¹ of it."}, "notes": ["The force constants are from frozen waves at 4 distinct wavevectors, on a superlattice that is at least 7 Å across.", "The LO–TO splitting is from Born charges and ε∞ found by perturbation theory in our DFT code with r²SCAN.", "The optical frequencies at Γ are without the shift of the longitudinal modes.", "The zone's boundary is listed only where a wave doubles the cell.", "The dispersion's lines are in the reciprocal axes of the conventional cell, and run from Γ up to the wave that doubles the primitive cell. A point with * is interpolated, which is least sure for the lowest branches, and can make a real mode imaginary. At ζ = 0 the longitudinal modes have their shift for that direction. On a superlattice under 10 Å across, a low mode with * can be off by half or more, as one was in our test of HfVGe.", "A negative frequency is an imaginary one.", "Wavevectors q are in the reciprocal axes of the conventional cell.", "The remaining notes are on the crystal's structure and ground state.", "The gap in r²SCAN is typically 20 to 30% too narrow, by our tests."], "caution": "Some of these results are doubtful; see the notes after them.", "structure": {"cell": {"a": 3.895, "c": 23.469}, "sites": [["La", "4e", 0, 0, 0.3356], ["Ti", "4e", 0, 0, 0.0763], ["O", "2a", 0, 0, 0], ["O", "8g", 0, 0.5, 0.0942], ["S", "4e", 0, 0, 0.2019]], "relaxed_in": "r²SCAN", "starting_structure": "a calculated one from the Alexandria database"}, "values": {"has_imaginary_modes": true, "most_imaginary_frequency_cm-1": -91, "most_imaginary_at": "Γ", "highest_frequency_cm-1": 1025, "optical_frequencies_at_gamma_cm-1": [-91, -91, -86, -86, 61, 61, 116, 162, 178, 178, 198, 198, 204, 235, 235, 248, 248, 262, 264, 264, 287, 300, 351, 428, 451, 451, 453, 453, 571, 886], "highest_longitudinal_frequency_at_gamma_cm-1": 1025, "frequencies_at_zone_boundary_cm-1": {"q = (0, 0, 1)": [-89, -89, -88, -88, 38, 38, 49, 49, 67, 84, 177, 177, 185, 199, 199, 235, 235, 248, 248, 262, 264, 264, 277, 287, 300, 352, 451, 451, 454, 454, 489, 571, 1025], "q = (1/2, 0, 1/2)": [-78, -72, 87, 94, 117, 132, 132, 162, 169, 184, 202, 215, 228, 245, 249, 256, 267, 297, 302, 314, 349, 356, 356, 357, 371, 372, 377, 462, 478, 482, 499, 647, 829], "q = (1/2, 1/2, 0)": [107, 107, 129, 129, 137, 137, 167, 169, 178, 209, 216, 216, 244, 249, 254, 271, 276, 320, 321, 334, 334, 340, 351, 381, 381, 405, 405, 455, 486, 488, 548, 707, 823]}, "dispersion_cm-1": {"(ζ, 0, 0)": {"ζ = 0": [-91, -86, -86, 0, 0, 0, 61, 61, 116, 137, 162, 178, 198, 198, 204, 231, 235, 242, 248, 262, 264, 264, 287, 300, 351, 428, 429, 451, 451, 453, 571, 572, 886], "ζ = 1/2*": [-78, -72, 87, 94, 117, 132, 132, 160, 172, 182, 202, 218, 226, 245, 249, 259, 265, 297, 302, 314, 349, 356, 356, 357, 371, 372, 377, 462, 477, 482, 499, 647, 829], "ζ = 1": [-89, -89, -88, -88, 38, 38, 49, 49, 67, 84, 177, 177, 185, 199, 199, 235, 235, 248, 248, 262, 264, 264, 277, 287, 300, 352, 451, 451, 454, 454, 489, 571, 1025]}, "(ζ, ζ, 0)": {"ζ = 0": [-91, -86, -86, 0, 0, 0, 61, 61, 116, 137, 162, 178, 198, 198, 204, 231, 235, 242, 248, 262, 264, 264, 287, 300, 351, 428, 429, 451, 451, 453, 571, 572, 886], "ζ = 1/4*": [54, 89, 105, 113, 117, 141, 170, 189, 195, 202, 216, 219, 220, 246, 247, 252, 255, 262, 271, 280, 307, 314, 328, 355, 374, 404, 415, 426, 470, 486, 503, 646, 837], "ζ = 1/2": [107, 107, 129, 129, 137, 137, 167, 169, 178, 209, 216, 216, 244, 249, 254, 271, 276, 320, 321, 334, 334, 340, 351, 381, 381, 405, 405, 455, 486, 488, 548, 707, 823]}, "(0, 0, ζ)": {"ζ = 0": [-91, -91, -86, -86, 0, 0, 0, 61, 61, 116, 178, 178, 180, 198, 198, 235, 235, 248, 248, 262, 264, 264, 278, 287, 300, 351, 451, 451, 453, 453, 488, 571, 1025], "ζ = 1/2*": [-90, -90, -86, -86, 23, 23, 39, 57, 57, 104, 178, 178, 183, 199, 199, 235, 235, 248, 248, 262, 264, 264, 278, 287, 300, 351, 451, 451, 453, 453, 488, 571, 1025], "ζ = 1": [-89, -89, -88, -88, 38, 38, 49, 49, 67, 84, 177, 177, 185, 199, 199, 235, 235, 248, 248, 262, 264, 264, 277, 287, 300, 352, 451, 451, 454, 454, 489, 571, 1025]}}, "density_of_states": {"bin_width_cm-1": 100, "percent_of_modes": [8, 21, 29, 19, 14, 2, 3, 0, 3, 0, 0], "percent_imaginary": 2.4}, "mean_frequency_cm-1": null, "zero_point_energy_meV_per_atom": null, "vibrational_entropy_J_per_K_mol_atoms": null, "isochoric_heat_capacity_J_per_K_mol_atoms": null}, "ground_state": {"method": "r²SCAN", "program": "our DFT code", "energy_above_hull_meV_per_atom": 6, "magnetic_order": "none"}, "notes_on_the_results": {"notes": ["There are imaginary modes at 3 of the 4 wavevectors that were calculated. The lowest calculated mode is 91i cm⁻¹ at Γ. It has 69% of its kinetic energy on Ti and 24% on O, and moves the atoms mostly perpendicular to c. Ti moves furthest. So the crystal would distort at 0 K, unless zero-point motion prevents it. Heat can make such a structure stable, which harmonic phonons can't show.", "The sums over the modes don't count as values, since they need every mode to be real. With every imaginary mode, which is 2.4% of all, taken as a real one of the same size, the sums over the zone give a mean frequency of 292 cm⁻¹, a zero-point energy of 54.3 meV per atom, and at 298 K an entropy of 23.2 and a heat capacity of 20.7 J/(K·mol of atoms). The lowest gap in the spectrum runs from 707 to 823 cm⁻¹."]}, "run_times": {"this_property": ["Our DFT code, r²SCAN single point (11 atoms, 200 k-points): 14 s on 4 vCPUs (AMD EPYC).", "Our DFT code, r²SCAN single point, 33 runs: from 8 s (11 atoms, 200 k-points) to 32 s (22 atoms, 100 k-points) on 16 vCPUs (AMD EPYC), summing to 11 min.", "Our DFT code, r²SCAN DFPT permittivity and Born charges with their ground state (11 atoms, 128 k-points, further k-points of its own for the field's response): 17 s on 16 vCPUs (AMD EPYC).", "phonopy, phonon spectrum and thermal properties from given force constants (11 atoms): 8 s on 4 vCPUs (Intel Xeon).", "phonopy, phonon density of states from given force constants (11 atoms): 4 s on 4 vCPUs (Intel Xeon).", "phonopy, phonon dispersion from given force constants (11 atoms): 1 s on 4 vCPUs (Intel Xeon).", "Together these used 3.2 vCPU-hours."]}}